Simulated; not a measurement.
{"formula": "Sc2Si2O7", "space_group": "Fd-3m", "property": "point defect", "of": {"defect": "interstitial H"}, "method": {"name": "r²SCAN supercell at one k-point, searched from several starting structures in PBEsol, corrected for its size, and set against HSE06's band edges", "program": "VASP 6.6.1, with our DFT code for the band edges and the permittivity, and pydefect 0.10.1 for the correction", "known_error": "Hydrogen's levels were 0.07 eV from measured ones on average in eight semiconductors, though in wide gaps it came out deep where a shallow state is also seen; formation energies were 0.5 eV off for Schottky and Frenkel pairs, nearly all in halides, and a like calculation of neutral oxygen vacancies was 0.8 eV off."}, "notes": ["Charges from +1 to −1 were calculated, in a supercell of 88 atoms whose images lie 9.3 Å apart. There, at one mean-value k-point, away from Γ, VASP relaxed twelve defect structures with PBEsol, and then, with r²SCAN, the best at each charge that the defect held. A relaxation stops, often at its first step in the second functional, once it is predicted to gain under 4 meV more in the first or 8 meV in the second, and that gain is counted. One that runs out of steps may have up to 50 meV left. The size correction (after Kumagai and Oba) uses a static permittivity of 23.", "Only its likeliest places were calculated, so a lower one may have been missed. Only the nearest neighbours are listed, so longer bonds may be left out. HSE06 often makes so wide a gap too narrow, by a few tenths of an eV or, in the widest, by over 2 eV, so levels may lie further from one edge or both than is given, and one just inside the true gap may be missed. The edges' error also passes into the formation energies of charged states, and of those with a shallow or localised carrier.", "The remaining notes are on the crystal's structure and ground state.", "The measured crystal that matches it was made under high pressure, and may be only metastable at normal pressure.", "A real form can lie above another if it is made at high pressure or temperature. DFT can also misrank two forms, as r²SCAN puts rutile above anatase, and hcp Co above bcc.", "The gap in r²SCAN is typically 20 to 30% too narrow, by our tests."], "caution": "Some of these results are doubtful; see the notes after them.", "values": {"host_band_gap_eV": 5.67, "stable_charges": [1, -1], "transition_levels": [{"charges": "+1/-1", "above_valence_band_eV": 3.84, "below_conduction_band_eV": 1.83}], "formation_energy_with_fermi_level_at_valence_band_top_eV": {"+1": -1.1, "-1": 6.59}, "formation_energy_with_fermi_level_in_mid_gap_eV": 1.74, "growth_for_these_energies": {"favours_the_defect": "most", "chemical_potentials_from_elements_at_0_K_eV": {"H": -0.71}, "in_equilibrium_with": ["H₂ gas at 1000 K and 1 bar"]}}, "structure": {"origin_choice": 2, "cell": {"a": 9.286}, "sites": [["Sc", "16c", 0, 0, 0], ["Si", "16d", 0.5, 0.5, 0.5], ["O", "8a", 0.125, 0.125, 0.125], ["O", "48f", 0.4261, 0.125, 0.125]], "relaxed_in": "r²SCAN", "starting_structure": "a measured one from the Crystallography Open Database"}, "ground_state": {"method": "r²SCAN", "program": "our DFT code", "energy_above_hull_meV_per_atom": 68, "magnetic_order": "none"}, "notes_on_the_results": {"notes": ["Aligned by the mean electrostatic potential, HSE06's valence-band top lies 0.78 eV below r²SCAN's, and its conduction-band bottom 0.55 eV above r²SCAN's, whose gap is 4.35 eV with the supercell's settings. Unless it is said below, a deep level stays put while those edges move, so its depth changes by that edge's shift.", "The level (+1/−1) takes more than one electron at once (negative U), and there the charge 0 lies 0.97 eV higher with its electron self-trapped (and its self-interaction taken out).", "At a charge of +1, it has 1 O at 0.98 Å. At a charge of −1, it has 3 Sc at 1.93 Å and 7 O at 1.94 to 2.28 Å.", "These further numbers aren't settled. The distortion that traps the electron costs 0.72 eV, so that its light would peak at 4.10 eV.", "With the Fermi level at the valence-band top, the formation energy is 3.71 eV at a charge of 0. By these runs that charge is never stable.", "H₂ is taken as no richer than at 1000 K and 1 bar, and all else is at 0 K. Steam and hydrogen's other gaseous compounds are counted only as solids at 0 K, so in a crystal that hydrogen reduces easily the true formation energy is higher. With the Fermi level less than 1.10 eV above the valence-band top its energy is below zero, so it would form until it had pushed the Fermi level back.", "The remaining notes are on the crystal's structure and ground state.", "The crystal lies 68 meV per atom above another structure of this formula, a measured one (COD 1528085) in space group C2/m."]}, "run_times": {"this_property": ["Our DFT code, r²SCAN single point (22 atoms, 4×4×4 k-mesh): 7 s on 4 vCPUs (AMD EPYC).", "Our DFT code, HSE06 single point with band energies (22 atoms, 3×3×3 k-mesh, bands at 3 k-points): 28 s on 16 vCPUs (AMD EPYC).", "Our DFT code, r²SCAN single point with band energies (22 atoms, 5×5×5 k-mesh, bands at 4 k-points): 4 s on 4 vCPUs (Intel Xeon 6975P-C).", "Our DFT code, r²SCAN DFPT Γ-point phonons, permittivity and Born charges with their ground state (22 atoms, 4×4×4 k-mesh, further k-points of its own for the field's response): 33 s on 16 vCPUs (AMD EPYC).", "pydefect, finite-size charge corrections, 19 runs: 2 to 4 s each on 4 vCPUs (AMD EPYC), summing to 45 s.", "Its runs, timed or not, include those on the perfect crystal, and any on an element, but not those behind its hull of competing phases."]}}